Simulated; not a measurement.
{"formula": "Ag2ZnGeTe4", "space_group": "I-4", "property": "Seebeck coefficient against doping and temperature", "of": {"carriers": "electrons"}, "method": {"name": "Boltzmann equation at a constant relaxation time, on HSE06's bands with spin–orbit coupling, as our own script fitted them to its levels and r²SCAN's", "program": "The DFT code and BoltzTraP2 26.3.1", "known_error": "In our tests on 16 doped crystals with gaps under 1 eV in r²SCAN, it missed 66 measured coefficients by 20 μV/K in the median, and nine in ten by under 70."}, "notes": ["BoltzTraP2 interpolated the bands from 239 k-points that symmetry leaves distinct, and misses further points near the edges by about 2 meV.", "Each mass is that of one parabolic band with as many electrons and the same conductivity or Seebeck coefficient. Those are of the electrons alone, and count the undoped crystal's own among them.", "The values without an axis are for grains of all orientations side by side.", "While one sign of carrier conducts, the coefficient depends on how the relaxation time changes with energy, and not on its length. The second set of values has scattering in proportion to the density of states, which in doped crystals missed measurements by more, nearly always falling short, and sometimes had the wrong sign.", "The highest power factor is sought among the dopings of 10¹⁷ to 10²¹ per cm³ that give the coefficient the carriers' own sign, and leave the Fermi level within 0.5 eV of the gap.", "Doping only moves the Fermi level in the static crystal's bands, which is crude at 10²¹ per cm³. Phonon drag and polarons are left out, and whether the crystal can be so doped or so heated isn't calculated.", "The remaining notes are on the crystal's structure and ground state.", "The ground state's two gaps alone don't show whether spin–orbit coupling has inverted the bands.", "r²SCAN+rVV10 puts Cu's and Ag's filled d levels too high, so such a compound's gap is typically 0.6 to 1.1 eV too narrow, and can close.", "With spin–orbit coupling a gap in r²SCAN+rVV10 is usually too narrow, unless the bands are inverted, so it needn't be nearer the real one than the gap without."], "caution": "Some of these results are doubtful; see the notes after them.", "structure": {"cell": {"a": 6.319, "c": 12.005}, "sites": [["Ag", "2a", 0, 0, 0], ["Ag", "2c", 0, 0.5, 0.25], ["Zn", "2b", 0, 0, 0.5], ["Ge", "2d", 0, 0.5, 0.75], ["Te", "8g", 0.2305, 0.2534, 0.6242]], "relaxed_in": "r²SCAN+rVV10", "starting_structure": "a calculated one, made by putting other elements into a structure from the Materials Project or the Crystallography Open Database and relaxing it with the learned potential PET-OMat"}, "values": {"net_doping_per_cm3": [1e+18, 1e+19, 1e+20, 1e+21], "seebeck_coefficient_microvolt_per_K": {"300 K": [-338, -191, -77, -28], "600 K": [-491, -302, -142, -54], "900 K": [-415, -373, -197, -75]}, "seebeck_coefficient_with_scattering_by_density_of_states_microvolt_per_K": {"300 K": [-173, -31, -24, 10], "600 K": [-327, -146, -43, 21], "900 K": [-338, -229, -78, 17]}, "seebeck_coefficient_by_axis_microvolt_per_K": {"a": {"300 K": [-343, -195, -80, -32], "600 K": [-498, -309, -150, -60], "900 K": [-438, -383, -207, -82]}, "c": {"300 K": [-327, -182, -69, -6], "600 K": [-474, -285, -122, -21], "900 K": [-356, -346, -168, -38]}}, "conductivity_over_relaxation_time_1e18_per_ohm_m_s": {"300 K": [0.15, 1.2, 8.3, 36], "600 K": [0.094, 0.9, 7.2, 34], "900 K": [0.091, 0.68, 5.8, 31]}, "conductivity_over_relaxation_time_by_axis_1e18_per_ohm_m_s": {"a": {"300 K": [0.15, 1.2, 8.9, 45], "600 K": [0.099, 0.95, 7.9, 43], "900 K": [0.098, 0.74, 6.6, 39]}, "c": {"300 K": [0.15, 1.1, 7.2, 17], "600 K": [0.084, 0.79, 5.8, 17], "900 K": [0.076, 0.54, 4.4, 16]}}, "undoped_seebeck_coefficient_microvolt_per_K": {"600 K": -145, "900 K": -52}, "undoped_seebeck_coefficient_with_scattering_by_density_of_states_microvolt_per_K": {"600 K": -324, "900 K": -151}, "undoped_seebeck_coefficient_by_axis_microvolt_per_K": {"a": {"600 K": -197, "900 K": -94}, "c": {"600 K": -42, "900 K": 42}}, "undoped_conductivity_over_relaxation_time_1e18_per_ohm_m_s": {"600 K": 0.0026, "900 K": 0.057}, "undoped_conductivity_over_relaxation_time_by_axis_1e18_per_ohm_m_s": {"a": {"600 K": 0.0026, "900 K": 0.059}, "c": {"600 K": 0.0026, "900 K": 0.053}}, "undoped_carriers_of_each_sign_per_cm3": {"600 K": 1.6e+16, "900 K": 4.5e+17}, "fermi_level_above_the_conduction_band_bottom_eV": {"300 K": [-0.01, 0.06, 0.17, 0.42], "600 K": [-0.13, -0.01, 0.14, 0.4], "900 K": [-0.28, -0.11, 0.09, 0.37]}, "conductivity_mass_in_electron_masses": {"300 K": [0.19, 0.24, 0.34, 0.79], "600 K": [0.3, 0.31, 0.39, 0.83], "900 K": [0.41, 0.42, 0.48, 0.91]}, "seebeck_mass_in_electron_masses": {"300 K": [0.3, 0.41, 0.57, 0.94], "600 K": [0.49, 0.52, 0.61, 0.91], "900 K": [0.61, 0.62, 0.67, 0.86]}, "highest_power_factor_over_relaxation_time_1e10_W_per_m_K2_s": {"300 K": 5.4, "600 K": 15, "900 K": 24}, "doping_at_that_power_factor_per_cm3": {"300 K": 4e+19, "600 K": 1e+20, "900 K": 2e+20}, "seebeck_coefficient_at_that_power_factor_microvolt_per_K": {"300 K": -116, "600 K": -138, "900 K": -151}, "gap_of_these_bands_eV": 0.72}, "ground_state": {"method": "r²SCAN+rVV10", "program": "dft", "energy_above_hull_meV_per_atom": 0, "magnetic_order": "none"}, "notes_on_the_results": {"notes": ["The bands are r²SCAN's, corrected by a fit to HSE06's own levels at 35 k-points. Near the edges the fit misses a point that is left out of it by about 3 meV, on average.", "The bands have a gap of 0.72 eV, against a gap of 0.27 eV in r²SCAN with spin–orbit coupling. HSE06 was made self-consistent on a thin k-mesh, which can widen a narrow gap by about 0.05 eV.", "Within 0.3 eV of their bottom, the conduction bands have minima at Γ (one valley) and at the zone-boundary point k = (0.5, 0.5, 0) (2 valleys, 0.06 eV higher). Here k is in the reciprocal axes of the conventional cell. Valleys with a barrier of under 15 meV between them count as one.", "The undoped crystal's own electrons and holes change the coefficient by 10 μV/K or more up to 10¹⁸ per cm³ at 900 K, and the second set's often at heavier doping and lower temperature too. Those values hang on the gap, and on giving electrons and holes the same relaxation time.", "The undoped values hang on the gap, and the coefficient above all on the assumption that electrons and holes have the same relaxation time. At 600 K they hold only for a perfect crystal, since a real one's defects can outnumber so few carriers. At 300 K the gap is too wide for the sums to give them."]}, "run_times": {"this_property": ["r²SCAN single point, 2 runs (8 atoms): 8 s (36 k-points) and 25 s (147 k-points) on 4 vCPUs.", "r²SCAN single point with band energies, 2 runs (8 atoms, 5×5×5 k-mesh): 22 s (bands at 3 k-points) and 51 s (bands at 80 k-points) on 4 vCPUs (Intel Xeon).", "r²SCAN+SOC single point with band energies, 8 runs (8 atoms, 75 k-points): from 12 s (bands at 4 k-points) to 53 s (bands at 108 k-points) on 16 vCPUs (AMD EPYC), summing to 3.3 min.", "Gaussian-process model of a hybrid's correction to the bands, 3 runs: 1 s each on 4 vCPUs (AMD EPYC), summing to 3 s.", "HSE06+SOC single point with band energies, 2 runs (8 atoms, 16 k-points, light settings): 4.1 min (bands at 12 k-points) and 7.5 min (bands at 18 k-points) on 16 vCPUs (AMD EPYC).", "BoltzTraP2, band interpolation and Boltzmann transport (8 atoms, 8 bands, 239 irreducible k-points): 8 s on 4 vCPUs (AMD EPYC).", "BoltzTraP2, band interpolation and search for valleys (8 atoms, 8 bands, 239 irreducible k-points): 8 s on 4 vCPUs (AMD EPYC).", "Together these used 4.1 vCPU-hours."]}}